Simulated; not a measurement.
{"formula": "Ba3InRuIrO9", "space_group": "P6_3mc", "property": "electronic permittivity and Born charges", "method": {"name": "HSE06 perturbation theory, with the ions held, on the structure from r²SCAN, in its magnetic order and averaged over that order's domains", "program": "dft", "known_error": "In our tests of HSE06 on 15 magnetic insulators, beside four in which it gave no value or didn't finish, the electronic permittivity was typically 6% from the measured one, and no crystal's mean error was much over 10%, except in two compounds of Eu, whose values were 20 and 51% too high, but no tested crystal had a moment on a 4d or 5d metal."}, "notes": ["The indices and the reflectance, at normal incidence, hold well below the gap and above the vibrations, and the polarisability is by Clausius and Mossotti's relation. A single permittivity is a mean over directions, and the single index and the reflectance follow from the mean electronic permittivity. The principal indices are listed lowest first, and the birefringence is their spread.", "Tensors have x along a and y in the plane of a and b, and a Born tensor is that of the atom at its site's listed position, with a row for each direction of the field. An element's sites are numbered in the structure's order.", "The structure's stability wasn't tested in HSE06.", "The values leave out spin–orbit coupling.", "The remaining notes are on the crystal's structure and ground state.", "The magnetic orders were compared without spin–orbit coupling, which is strong on Ru, and can change which is lowest.", "r²SCAN can choose the wrong magnetic order, or give one to a crystal that really has none."], "caution": "Some of these results are doubtful; see the notes after them.", "structure": {"cell": {"a": 5.83, "c": 14.35}, "sites": [["Ba", "2a", 0, 0, 0], ["Ba", "2b", "1/3", "2/3", 0.1581], ["Ba", "2b", "1/3", "2/3", 0.8347], ["In", "2a", 0, 0, 0.2486], ["Ru", "2b", "1/3", "2/3", 0.4106], ["Ir", "2b", "1/3", "2/3", 0.5851], ["O", "6c", 0.1737, 0.8263, 0.3353], ["O", "6c", 0.1735, 0.8265, 0.6658], ["O", "6c", 0.4892, 0.5108, 0.4965]], "relaxed_in": "r²SCAN", "starting_structure": "a calculated one from the Materials Project"}, "values": {"electronic_permittivity": 5.57, "refractive_index": 2.36, "principal_refractive_indices": [2.235, 2.235, 2.594], "birefringence": 0.36, "reflectance_below_the_gap": 0.164, "electronic_polarisability_Å3_per_formula_unit": 30.4, "electronic_permittivity_tensor": [[4.99, 0, 0], [0, 4.99, 0], [0, 0, 6.73]], "born_charges_e": [{"site": "Ba1", "mean": 2.65, "tensor": [[3.13, 0, 0], [0, 3.13, 0], [0, 0, 1.69]]}, {"site": "Ba2", "mean": 2.98, "tensor": [[2.84, 0, 0], [0, 2.84, 0], [0, 0, 3.28]]}, {"site": "Ba3", "mean": 2.86, "tensor": [[2.74, 0, 0], [0, 2.74, 0], [0, 0, 3.08]]}, {"site": "In", "mean": 5.31, "tensor": [[5.04, 0, 0], [0, 5.04, 0], [0, 0, 5.84]]}, {"site": "Ru", "mean": 5.4, "tensor": [[4.94, 0, 0], [0, 4.94, 0], [0, 0, 6.32]]}, {"site": "Ir", "mean": 3.44, "tensor": [[3.3, 0, 0], [0, 3.3, 0], [0, 0, 3.73]]}, {"site": "O1", "mean": -2.81, "tensor": [[-3.16, 0.81, -1.1], [0.81, -2.22, 0.63], [-1.66, 0.96, -3.05]]}, {"site": "O2", "mean": -2.93, "tensor": [[-3.36, 0.86, 1.35], [0.86, -2.36, -0.78], [1.47, -0.85, -3.07]]}, {"site": "O3", "mean": -1.81, "tensor": [[-2.11, 0.57, -0.6], [0.57, -1.45, 0.35], [-0.22, 0.13, -1.86]]}]}, "ground_state": {"method": "r²SCAN", "program": "dft", "energy_above_hull_meV_per_atom": 10, "magnetic_order": "antiferromagnetic"}, "notes_on_the_results": {"notes": ["Where the gap without exact exchange is narrow or closed, as it is here, HSE06's electronic permittivity can be far off.", "The remaining notes are on the crystal's structure and ground state.", "The ground state's band edges weren't searched for again with spin–orbit coupling, so its gap with that may be too wide.", "Without a U, the gap in r²SCAN of a compound with moments on an open d shell can be several times too narrow."]}, "run_times": {"this_property": ["HSE06 single point (60 atoms, 12 k-points, spin-polarised): 2.5 min on 16 vCPUs (AMD EPYC).", "HSE06 DFPT permittivity and Born charges with their ground state (60 atoms, 12 k-points, further k-points of its own for the field's response, spin-polarised): 39 min on 32 vCPUs (Intel Xeon).", "Together these used 22 vCPU-hours."]}}